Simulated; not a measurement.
{"formula": "La2TeO6", "space_group": "P321", "property": "orbital make-up of the electronic states", "method": {"name": "r²SCAN, with Löwdin's projections of the states", "program": "our DFT code", "known_error": "In our tests on 61 crystals, our DFT code and VASP agreed within 0.05 eV on a centre and 1 point on a share nine times in ten, but another choice of orbitals often changes a share by 10 to 60% of itself, and typically moves a centre by 0.1 eV, or by 0.3 for an early metal's d and 0.7 for a metal's p."}, "notes": ["Our DFT code projects the states on free atoms' orbitals, made orthogonal by Löwdin's method, and our own script averages over energy, so counts and shares are approximate.", "A shell's centre is the mean energy of the middle 80% of its filled states, over all its element's atoms, and its marks are the means around their 10% and 90% points. Its count includes its share of the bonds, so a formally empty shell has one too.", "What a shell has below the lowest energy that is counted, as in the 2s bands of N, O and F, is left out, so its count can be short.", "Energies are from the valence-band top, and states are counted down to −12 eV, or −17 for Te 5s. A shell may have gaps between its marks, so its centre is a mean and needn't be a level. Weight in a distant band can pull a mark far out, and the centre too.", "The shares of the highest filled and the lowest empty state are means over any states that are degenerate with them. Those within 0.3 eV can differ, since a flatter band nearby can outweigh that state.", "The rest of the states lies in shells that aren't named, such as most elements' outer s, or in no orbital, as between the atoms. Most metals' empty p shells aren't projected on, so their neighbours' counts and shares take in part of that weight.", "The d shell of La is wide enough to take in part of the neighbours' states, so its weight in the filled states can be too high.", "The f shell of La is empty in the free atom, so its count is mixed in from other states, and its weight in the filled states depends much on the projection.", "r²SCAN puts the empty f levels of La too low, so their share of the lowest empty states can be too high.", "These states are calculated without spin–orbit coupling, which would split Te 5p.", "The remaining notes are on the crystal's structure and ground state.", "The gap in r²SCAN is typically 20 to 30% too narrow, by our tests."], "values": {"filled_shells": {"La 5d": {"electrons_per_atom": 1.1, "centre_eV": -2.32, "lower_mark_eV": -4.9, "upper_mark_eV": -0.8}, "La 4f": {"electrons_per_atom": 0.2, "centre_eV": -1.37, "lower_mark_eV": -4.0, "upper_mark_eV": -0.3}, "Te 5s": {"electrons_per_atom": 0.7, "centre_eV": -8.64, "lower_mark_eV": -11.7, "upper_mark_eV": -8.4}, "Te 5p": {"electrons_per_atom": 1.2, "centre_eV": -4.79, "lower_mark_eV": -5.2, "upper_mark_eV": -4.4}, "O 2p": {"electrons_per_atom": 4.9, "centre_eV": -1.82, "lower_mark_eV": -4.6, "upper_mark_eV": -0.4}}, "shares_within_0.3_eV_of_the_valence_band_top_percent": {"O 2p": 93, "La 5d": 2, "La 4f": 2, "the rest": 3}, "shares_within_0.3_eV_of_the_conduction_band_bottom_percent": {"O 2p": 30, "Te 5s": 26, "La 5d": 18, "La 4f": 12, "the rest": 13}, "shares_of_the_highest_filled_state_percent": {"O 2p": 92, "La 4f": 2, "La 5d": 1, "the rest": 5}, "shares_of_the_lowest_empty_state_percent": {"O 2p": 27, "Te 5s": 23, "La 5d": 14, "La 4f": 10, "the rest": 25}}, "structure": {"cell": {"a": 9.367, "c": 5.521}, "sites": [["La", "3e", 0.395, 0, 0], ["La", "3f", 0.7312, 0, 0.5], ["Te", "1a", 0, 0, 0], ["Te", "2d", "1/3", "2/3", 0.5144], ["O", "6g", 0.0608, 0.1883, 0.2065], ["O", "6g", 0.1409, 0.591, 0.3116], ["O", "6g", 0.2366, 0.473, 0.721]], "relaxed_in": "r²SCAN", "starting_structure": "a guess, made by putting other elements into another crystal's structure, and relaxing or resizing it with learned potentials"}, "ground_state": {"method": "r²SCAN", "program": "our DFT code", "energy_above_hull_meV_per_atom": 29, "magnetic_order": "none"}, "notes_on_the_results": {"notes": ["The remaining notes are on the crystal's structure and ground state.", "The crystal lies 29 meV per atom above another structure of this formula, one from the Materials Project in space group P2_12_12_1."]}, "run_times": {"this_property": ["Our DFT code, r²SCAN single point with density of states (27 atoms, 45 k-points, 490-point k-mesh for the density of states): 81 s on 16 vCPUs (AMD EPYC)."]}}